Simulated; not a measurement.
{"material": "amorphous Mg₀.₆Hf₀.₄O₁.₄ on InGaAs₂", "family": "amorphous insulators on silicon, germanium and other cubic channels", "design": {"channel": "InGaAs2", "host": "Mg", "guest": "Hf", "share": 0.4, "nitrogen": 0}, "what": "one periodic stack of amorphous Mg₀.₆Hf₀.₄O₁.₄ and InGaAs₂(001), with two interfaces", "formula": "Ga24Hf26In24Mg39As40O103", "method": "A stack is periodic, with two abrupt interfaces on InGaAs₂(001), and has no native oxide, interlayer, hydrogen or fixed charge. Both of the channel's faces end in Ga and In. The insulator has just enough extra anions to take the electrons of the faces' cut bonds. The channel is an unstrained, ordered cell of eight atoms, and not a random alloy. The insulator was melted and quenched between the faces by the learned potential PET-MAD, with every mass set to 25 u, under restraints that keep the channel whole, its back bonds free of anions, the anions apart and the film unpolarised. Then r²SCAN relaxed it for up to about eight steps at one k-point, with the channel's inner planes held, and lined up the two sides by the potentials at their atoms. The insulator's edges are medians over 6 cells of the glass alone, which PET-MAD quenched and r²SCAN relaxed. They are from PBE0 with 1/ε∞ of exact exchange, in one snapshot of PET-MAD's zero-point and 300 K vibrations. The channel's edges are HSE06's at r²SCAN's lattice, with the valence edge raised as spin–orbit coupling raises r²SCAN's. The code is our DFT code, but for the channel's lattice and spin–orbit shift and the glass's ε∞, which are VASP's.", "check_against_measurements": {"summary": "This method failed its check, against internal photoemission from one group on 12 channels and photoemission from seven groups on silicon. Between channels, a change in the insulator's conduction edge over the channel's valence edge was 0.68 eV off (root mean square), where 0.5 was allowed and predicting no change gives 0.70. A change of insulator was 0.69 eV off for electrons, against 0.64, and 0.87 for holes, against 0.92. Without silica, both were about twice as far off as predicting no change. Against internal photoemission, the conduction edges of insulators other than silica lay 0.5 eV too low on silicon, on average, and 0.5 eV too high on germanium. Barriers for holes were 0.7 eV too high on average, and Al₂O₃'s and HfO₂'s on silicon 0.9 to 2.3 eV too high. Nine of the alloy channels weren't compared, SiGe among them. The channel's gap, which the barrier for electrons subtracts, is unchecked, as are the density, the permittivity and the bonds.", "properties": {}}, "caveats": ["The potential feels no long-range field, and it sets where the ions near the interface end up, and so the interface's dipole. Melting eight pairs again in r²SCAN moved their mean barriers by up to 0.7 eV, and the standard errors leave that out.", "A stack has a gap if r²SCAN gives it over 0.3 eV at its one k-point. The others are averaged in, and the mean is unsound if they are the majority.", "By our own rule, a cell is partly crystallised if its cations' strongest Bragg peak is over half a perfect crystal's. Glassy ones have 0.15 to 0.4 of it, and some lie between.", "The hybrid's gaps of these glasses can miss those of real films by about 2 eV either way. Silica's is 9.9 eV against a measured 8.9 (Afanas'ev and Stesmans, 2000)."], "this_stack": {"electron_barrier_ev": 2.697, "hole_barrier_ev": 2.996, "r2scan_gap_at_one_k_point_ev": 1.524}, "mean_of_all_stacks": {"electron_barrier_ev": 2.849, "hole_barrier_ev": 2.843, "percent_with_a_gap": 100.0}, "partly_crystallised": false, "strongest_bragg_peak_of_the_cations": 0.2, "mean_atom_of_the_channel_faces": {"bonds_to_insulator_anions": 2.062, "bonds_to_insulator_cations": 0.312, "bonds_along_the_face": 0.0, "share_with_under_four_bonds": 0.062}, "largest_force_left_ev_angstrom": 0.121, "quench_ps": 13.8, "structure_from_learned_potential": {"lattice_angstrom": [[11.782, 0.0, 0.0], [0.0, 11.782, 0.0], [0.0, 0.0, 32.421]], "sites_fractional": [["Ga", 0.0313, 0.009, 0.4482], ["In", 0.2265, 0.2384, 0.4538], ["Ga", 0.0014, 0.479, 0.4484], ["In", 0.2626, 0.7659, 0.4595], ["Ga", 0.4792, 0.9932, 0.4461], ["In", 0.7846, 0.2785, 0.4596], ["Ga", 0.5321, 0.4977, 0.4565], ["In", 0.7494, 0.7041, 0.4565], ["As", 0.1188, 0.3682, 0.4037], ["As", 0.3814, 0.1381, 0.4068], ["As", 0.1281, 0.8692, 0.4058], ["As", 0.3901, 0.6221, 0.4155], ["As", 0.6319, 0.3712, 0.4082], ["As", 0.8869, 0.1257, 0.412], ["As", 0.6235, 0.8674, 0.414], ["As", 0.8955, 0.6214, 0.4051], ["Ga", 0.996, 0.2456, 0.3621], ["In", 0.2546, 0.0043, 0.3616], ["Ga", 0.0029, 0.7532, 0.3615], ["In", 0.2569, 0.5075, 0.3644], ["Ga", 0.5058, 0.2562, 0.3627], ["In", 0.7493, 0.9997, 0.3657], ["Ga", 0.5006, 0.7484, 0.3663], ["In", 0.7531, 0.5017, 0.3614], ["As", 0.1151, 0.125, 0.318], ["As", 0.385, 0.375, 0.318], ["As", 0.1151, 0.625, 0.318], ["As", 0.385, 0.875, 0.318], ["As", 0.6151, 0.125, 0.318], ["As", 0.885, 0.375, 0.318], ["As", 0.6151, 0.625, 0.318], ["As", 0.885, 0.875, 0.318], ["Ga", 0.0, 0.0, 0.2725], ["In", 0.25, 0.25, 0.2725], ["Ga", 0.0, 0.5, 0.2725], ["In", 0.25, 0.75, 0.2725], ["Ga", 0.5, 0.0, 0.2725], ["In", 0.75, 0.25, 0.2725], ["Ga", 0.5, 0.5, 0.2725], ["In", 0.75, 0.75, 0.2725], ["As", 0.1151, 0.375, 0.2271], ["As", 0.385, 0.125, 0.2271], ["As", 0.1151, 0.875, 0.2271], ["As", 0.385, 0.625, 0.2271], ["As", 0.6151, 0.375, 0.2271], ["As", 0.885, 0.125, 0.2271], ["As", 0.6151, 0.875, 0.2271], ["As", 0.885, 0.625, 0.2271], ["Ga", 0.0, 0.25, 0.1817], ["In", 0.25, 0.0, 0.1817], ["Ga", 0.0, 0.75, 0.1817], ["In", 0.25, 0.5, 0.1817], ["Ga", 0.5, 0.25, 0.1817], ["In", 0.75, 0.0, 0.1817], ["Ga", 0.5, 0.75, 0.1817], ["In", 0.75, 0.5, 0.1817], ["As", 0.1151, 0.125, 0.1363], ["As", 0.385, 0.375, 0.1363], ["As", 0.1151, 0.625, 0.1363], ["As", 0.385, 0.875, 0.1363], ["As", 0.6151, 0.125, 0.1363], ["As", 0.885, 0.375, 0.1363], ["As", 0.6151, 0.625, 0.1363], ["As", 0.885, 0.875, 0.1363], ["Ga", 0.0105, 0.9987, 0.0889], ["In", 0.2527, 0.241, 0.0892], ["Ga", 0.003, 0.5006, 0.0904], ["In", 0.2432, 0.7559, 0.0873], ["Ga", 0.4922, 0.0055, 0.0935], ["In", 0.7542, 0.2493, 0.0899], ["Ga", 0.5066, 0.497, 0.0947], ["In", 0.7499, 0.7483, 0.0913], ["As", 0.1279, 0.3799, 0.0428], ["As", 0.37, 0.0975, 0.0426], ["As", 0.1237, 0.8935, 0.0368], ["As", 0.3902, 0.6121, 0.0512], ["As", 0.6248, 0.3873, 0.0474], ["As", 0.8959, 0.1299, 0.0427], ["As", 0.6051, 0.8794, 0.0506], ["As", 0.89, 0.6304, 0.0451], ["Ga", 0.993, 0.2808, 0.9995], ["In", 0.2931, 0.9595, 0.9683], ["Ga", 0.9813, 0.7773, 0.9999], ["In", 0.3056, 0.4603, 0.0005], ["Ga", 0.5045, 0.2339, 0.019], ["In", 0.7669, 0.9754, 0.0109], ["Ga", 0.4944, 0.7439, 0.0082], ["In", 0.7651, 0.5095, 0.9959], ["O", 0.7824, 0.3413, 0.6934], ["O", 0.826, 0.4159, 0.7907], ["O", 0.1855, 0.6647, 0.5953], ["O", 0.8688, 0.6858, 0.5038], ["O", 0.2587, 0.4254, 0.5808], ["O", 0.1123, 0.8089, 0.8363], ["Hf", 0.2803, 0.2572, 0.6728], ["Mg", 0.7881, 0.0067, 0.6888], ["Hf", 0.921, 0.1403, 0.8387], ["Hf", 0.8825, 0.7102, 0.6958], ["O", 0.7393, 0.9559, 0.5864], ["O", 0.6519, 0.0928, 0.6705], ["O", 0.5455, 0.987, 0.7493], ["Hf", 0.404, 0.9807, 0.5323], ["Hf", 0.3854, 0.0662, 0.8833], ["O", 0.1911, 0.8561, 0.6866], ["Hf", 0.2764, 0.788, 0.8595], ["O", 0.01, 0.536, 0.6647], ["Mg", 0.8928, 0.5143, 0.62], ["Mg", 0.0089, 0.7771, 0.5163], ["Hf", 0.9011, 0.9396, 0.6027], ["Mg", 0.3542, 0.7261, 0.5843], ["Mg", 0.9957, 0.1291, 0.7366], ["O", 0.8452, 0.1963, 0.8895], ["Mg", 0.6045, 0.1918, 0.8394], ["O", 0.6085, 0.6206, 0.4816], ["O", 0.5859, 0.6687, 0.7855], ["Hf", 0.8105, 0.8371, 0.8421], ["O", 0.9714, 0.8131, 0.6508], ["O", 0.5065, 0.0532, 0.8348], ["O", 0.8227, 0.1029, 0.7365], ["O", 0.5824, 0.4664, 0.5831], ["O", 0.0193, 0.2874, 0.8354], ["Hf", 0.2415, 0.496, 0.7812], ["O", 0.0637, 0.0946, 0.7904], ["Mg", 0.702, 0.0358, 0.7738], ["Mg", 0.2309, 0.7072, 0.9525], ["O", 0.912, 0.9685, 0.8392], ["O", 0.4593, 0.8234, 0.5473], ["Mg", 0.9194, 0.521, 0.5255], ["O", 0.9509, 0.2877, 0.7438], ["O", 0.4288, 0.7107, 0.8837], ["Hf", 0.3673, 0.3449, 0.8535], ["O", 0.0841, 0.5285, 0.8165], ["Mg", 0.7853, 0.2287, 0.6457], ["O", 0.2969, 0.0377, 0.7667], ["Mg", 0.7297, 0.3739, 0.574], ["O", 0.8446, 0.8445, 0.9793], ["O", 0.2602, 0.3148, 0.5076], ["O", 0.4997, 0.3986, 0.4969], ["O", 0.2182, 0.3694, 0.8907], ["O", 0.0921, 0.2144, 0.5646], ["Hf", 0.9912, 0.3959, 0.7915], ["Hf", 0.8687, 0.3361, 0.919], ["Mg", 0.5259, 0.6767, 0.5296], ["O", 0.5088, 0.073, 0.4969], ["O", 0.2954, 0.9608, 0.8458], ["O", 0.0664, 0.7176, 0.9594], ["O", 0.3677, 0.796, 0.9776], ["O", 0.8666, 0.3663, 0.9806], ["Hf", 0.1629, 0.5072, 0.6356], ["Hf", 0.4828, 0.3443, 0.7598], ["O", 0.3087, 0.4257, 0.6642], ["O", 0.4227, 0.3347, 0.9808], ["O", 0.296, 0.5594, 0.9518], ["O", 0.4237, 0.7207, 0.7114], ["O", 0.689, 0.2205, 0.596], ["O", 0.4085, 0.7996, 0.8099], ["O", 0.7548, 0.1665, 0.8115], ["O", 0.1159, 0.4286, 0.7455], ["O", 0.234, 0.6311, 0.6716], ["Mg", 0.0618, 0.7727, 0.9024], ["Mg", 0.3535, 0.0317, 0.6252], ["O", 0.279, 0.1879, 0.8532], ["O", 0.3696, 0.5962, 0.5407], ["Hf", 0.0812, 0.0584, 0.5382], ["O", 0.8045, 0.5359, 0.5686], ["O", 0.5974, 0.1843, 0.976], ["O", 0.6353, 0.4217, 0.7516], ["O", 0.4865, 0.2125, 0.889], ["Mg", 0.8038, 0.7022, 0.5598], ["O", 0.8848, 0.4137, 0.4792], ["O", 0.1444, 0.1364, 0.6978], ["Mg", 0.6854, 0.7671, 0.7505], ["O", 0.4408, 0.2566, 0.5619], ["O", 0.063, 0.0912, 0.8749], ["Mg", 0.0973, 0.9734, 0.8322], ["Hf", 0.5124, 0.1084, 0.7024], ["O", 0.3638, 0.9103, 0.4745], ["Hf", 0.2678, 0.254, 0.5634], ["O", 0.4563, 0.664, 0.6283], ["Mg", 0.4865, 0.8071, 0.928], ["O", 0.0752, 0.5281, 0.4963], ["Mg", 0.4386, 0.4377, 0.5524], ["O", 0.0495, 0.4966, 0.5793], ["O", 0.4735, 0.439, 0.8996], ["Hf", 0.7647, 0.282, 0.7504], ["Mg", 0.3539, 0.5624, 0.8969], ["O", 0.2213, 0.8528, 0.9155], ["O", 0.5987, 0.209, 0.7465], ["O", 0.0085, 0.7155, 0.7374], ["O", 0.2424, 0.1601, 0.6223], ["Mg", 0.6241, 0.5119, 0.901], ["O", 0.0882, 0.968, 0.6004], ["O", 0.1085, 0.1224, 0.4784], ["O", 0.2624, 0.0687, 0.5445], ["Hf", 0.4061, 0.5711, 0.6826], ["Mg", 0.7591, 0.1161, 0.5573], ["O", 0.8928, 0.754, 0.8974], ["O", 0.8688, 0.3477, 0.612], ["O", 0.5939, 0.7335, 0.9645], ["O", 0.5149, 0.32, 0.819], ["Mg", 0.0433, 0.6928, 0.7975], ["O", 0.6759, 0.8007, 0.8796], ["O", 0.0272, 0.263, 0.9426], ["O", 0.3872, 0.9899, 0.6834], ["O", 0.9488, 0.4678, 0.8895], ["Hf", 0.6193, 0.5931, 0.6187], ["Mg", 0.1658, 0.713, 0.7189], ["Hf", 0.1525, 0.2095, 0.9017], ["O", 0.4868, 0.0204, 0.5866], ["Mg", 0.0199, 0.3336, 0.5939], ["O", 0.8809, 0.6882, 0.822], ["Mg", 0.7092, 0.4968, 0.7009], ["O", 0.6933, 0.3651, 0.9197], ["O", 0.6434, 0.7213, 0.5756], ["O", 0.264, 0.1125, 0.9311], ["O", 0.4357, 0.192, 0.6514], ["O", 0.7745, 0.6039, 0.6512], ["O", 0.3273, 0.5082, 0.8369], ["O", 0.3856, 0.2379, 0.7232], ["O", 0.7108, 0.2327, 0.5146], ["Mg", 0.2371, 0.0029, 0.7129], ["Mg", 0.0109, 0.3868, 0.6972], ["Mg", 0.7051, 0.5449, 0.7884], ["O", 0.7183, 0.8793, 0.7943], ["Mg", 0.5405, 0.2412, 0.5112], ["O", 0.7803, 0.8425, 0.7042], ["Mg", 0.0793, 0.1163, 0.6397], ["O", 0.4426, 0.9646, 0.9259], ["Mg", 0.2215, 0.1714, 0.7938], ["Hf", 0.5415, 0.2989, 0.937], ["O", 0.3029, 0.3279, 0.7926], ["Mg", 0.5929, 0.8826, 0.5837], ["Hf", 0.1898, 0.5642, 0.5412], ["O", 0.9076, 0.0724, 0.6488], ["Mg", 0.7463, 0.7595, 0.9383], ["O", 0.1754, 0.7258, 0.5139], ["Mg", 0.5582, 0.7286, 0.8411], ["Mg", 0.1222, 0.5005, 0.8762], ["O", 0.192, 0.6502, 0.8867], ["O", 0.6976, 0.5609, 0.8518], ["O", 0.9401, 0.7979, 0.571], ["O", 0.302, 0.8645, 0.6151], ["Mg", 0.5368, 0.1787, 0.6051], ["O", 0.0245, 0.9321, 0.4983], ["O", 0.3964, 0.5001, 0.7449], ["O", 0.7752, 0.6234, 0.735], ["O", 0.2389, 0.6619, 0.7698], ["Hf", 0.1348, 0.8163, 0.6281], ["Mg", 0.4241, 0.6746, 0.7687], ["O", 0.9188, 0.0631, 0.5581], ["Hf", 0.8466, 0.5996, 0.8764], ["O", 0.1095, 0.3341, 0.6494], ["Mg", 0.3641, 0.8275, 0.6723], ["Hf", 0.4257, 0.9615, 0.7926], ["O", 0.5643, 0.5165, 0.6727], ["O", 0.7585, 0.583, 0.9336]]}, "structure_after_r2scan": {"lattice_angstrom": [[11.782, 0.0, 0.0], [0.0, 11.782, 0.0], [0.0, 0.0, 32.421]], "sites_fractional": [["Ga", 0.0243, 0.0042, 0.4486], ["In", 0.2192, 0.2327, 0.4543], ["Ga", 0.9943, 0.4762, 0.4482], ["In", 0.2547, 0.7627, 0.4609], ["Ga", 0.4731, 0.9904, 0.447], ["In", 0.7755, 0.2751, 0.4602], ["Ga", 0.5222, 0.4945, 0.4563], ["In", 0.7391, 0.6994, 0.4561], ["As", 0.1142, 0.3654, 0.4041], ["As", 0.378, 0.1362, 0.4073], ["As", 0.1225, 0.8656, 0.4062], ["As", 0.3841, 0.6215, 0.4157], ["As", 0.6258, 0.3691, 0.4085], ["As", 0.8828, 0.1246, 0.4124], ["As", 0.618, 0.8654, 0.4148], ["As", 0.891, 0.6213, 0.4054], ["Ga", 0.9932, 0.2434, 0.3623], ["In", 0.2512, 0.0007, 0.3624], ["Ga", 0.9999, 0.7505, 0.3614], ["In", 0.2535, 0.5042, 0.3649], ["Ga", 0.5029, 0.2536, 0.3628], ["In", 0.7466, 0.9972, 0.3663], ["Ga", 0.4974, 0.7466, 0.3664], ["In", 0.7506, 0.4986, 0.3619], ["As", 0.1151, 0.125, 0.318], ["As", 0.385, 0.375, 0.318], ["As", 0.1151, 0.625, 0.318], ["As", 0.385, 0.875, 0.318], ["As", 0.6151, 0.125, 0.318], ["As", 0.885, 0.375, 0.318], ["As", 0.6151, 0.625, 0.318], ["As", 0.885, 0.875, 0.318], ["Ga", 0.0, 0.0, 0.2725], ["In", 0.25, 0.25, 0.2725], ["Ga", 0.0, 0.5, 0.2725], ["In", 0.25, 0.75, 0.2725], ["Ga", 0.5, 0.0, 0.2725], ["In", 0.75, 0.25, 0.2725], ["Ga", 0.5, 0.5, 0.2725], ["In", 0.75, 0.75, 0.2725], ["As", 0.1151, 0.375, 0.2271], ["As", 0.385, 0.125, 0.2271], ["As", 0.1151, 0.875, 0.2271], ["As", 0.385, 0.625, 0.2271], ["As", 0.6151, 0.375, 0.2271], ["As", 0.885, 0.125, 0.2271], ["As", 0.6151, 0.875, 0.2271], ["As", 0.885, 0.625, 0.2271], ["Ga", 0.0, 0.25, 0.1817], ["In", 0.25, 0.0, 0.1817], ["Ga", 0.0, 0.75, 0.1817], ["In", 0.25, 0.5, 0.1817], ["Ga", 0.5, 0.25, 0.1817], ["In", 0.75, 0.0, 0.1817], ["Ga", 0.5, 0.75, 0.1817], ["In", 0.75, 0.5, 0.1817], ["As", 0.1151, 0.125, 0.1363], ["As", 0.385, 0.375, 0.1363], ["As", 0.1151, 0.625, 0.1363], ["As", 0.385, 0.875, 0.1363], ["As", 0.6151, 0.125, 0.1363], ["As", 0.885, 0.375, 0.1363], ["As", 0.6151, 0.625, 0.1363], ["As", 0.885, 0.875, 0.1363], ["Ga", 0.0078, 0.9996, 0.0891], ["In", 0.2498, 0.2438, 0.0888], ["Ga", 0.0007, 0.5022, 0.0901], ["In", 0.2424, 0.7569, 0.0868], ["Ga", 0.4904, 0.0068, 0.0927], ["In", 0.7531, 0.2503, 0.0899], ["Ga", 0.5048, 0.4981, 0.0944], ["In", 0.7468, 0.751, 0.0909], ["As", 0.1236, 0.3826, 0.0425], ["As", 0.365, 0.0991, 0.0424], ["As", 0.1202, 0.895, 0.0377], ["As", 0.39, 0.615, 0.0511], ["As", 0.6206, 0.3858, 0.0473], ["As", 0.8939, 0.1314, 0.0426], ["As", 0.6012, 0.8801, 0.0494], ["As", 0.8846, 0.6297, 0.045], ["Ga", 0.9861, 0.2835, 0.9993], ["In", 0.285, 0.9596, 0.9668], ["Ga", 0.9753, 0.7787, 0.001], ["In", 0.3023, 0.4635, 0.001], ["Ga", 0.4996, 0.2352, 0.0184], ["In", 0.761, 0.9817, 0.0103], ["Ga", 0.4832, 0.7515, 0.0055], ["In", 0.7565, 0.5078, 0.9963], ["O", 0.7738, 0.3399, 0.6941], ["O", 0.8099, 0.4156, 0.7929], ["O", 0.1696, 0.6594, 0.5947], ["O", 0.8562, 0.6796, 0.5036], ["O", 0.2435, 0.4193, 0.5813], ["O", 0.0971, 0.8073, 0.8376], ["Hf", 0.2608, 0.2553, 0.6728], ["Mg", 0.7697, 0.0026, 0.6882], ["Hf", 0.9078, 0.1374, 0.8392], ["Hf", 0.867, 0.7028, 0.6947], ["O", 0.7235, 0.9499, 0.5866], ["O", 0.6343, 0.0933, 0.6707], ["O", 0.5281, 0.9848, 0.7489], ["Hf", 0.3928, 0.9778, 0.5325], ["Hf", 0.3714, 0.0659, 0.8824], ["O", 0.1733, 0.8548, 0.6876], ["Hf", 0.2646, 0.7855, 0.8602], ["O", 0.9887, 0.5357, 0.6653], ["Mg", 0.8756, 0.5069, 0.619], ["Mg", 0.9953, 0.7726, 0.5162], ["Hf", 0.8858, 0.9325, 0.6025], ["Mg", 0.3378, 0.722, 0.5838], ["Mg", 0.9775, 0.1249, 0.7373], ["O", 0.8331, 0.1951, 0.8902], ["Mg", 0.5876, 0.1911, 0.8376], ["O", 0.5974, 0.6179, 0.4815], ["O", 0.57, 0.6653, 0.7835], ["Hf", 0.7909, 0.8373, 0.8428], ["O", 0.9571, 0.8046, 0.6505], ["O", 0.4911, 0.0514, 0.834], ["O", 0.8043, 0.1005, 0.7359], ["O", 0.568, 0.4586, 0.5818], ["O", 0.0074, 0.2863, 0.8367], ["Hf", 0.2238, 0.4962, 0.7809], ["O", 0.0463, 0.0922, 0.7914], ["Mg", 0.6862, 0.0329, 0.7733], ["Mg", 0.2216, 0.7103, 0.9538], ["O", 0.891, 0.9675, 0.8414], ["O", 0.4435, 0.8184, 0.5469], ["Mg", 0.9071, 0.5158, 0.5247], ["O", 0.9339, 0.283, 0.7467], ["O", 0.4186, 0.7104, 0.8835], ["Hf", 0.3524, 0.346, 0.8529], ["O", 0.0694, 0.5274, 0.8173], ["Mg", 0.7672, 0.2251, 0.6459], ["O", 0.28, 0.0368, 0.7675], ["Mg", 0.7154, 0.3651, 0.5716], ["O", 0.8393, 0.847, 0.9808], ["O", 0.2502, 0.3128, 0.5076], ["O", 0.4883, 0.394, 0.4961], ["O", 0.2057, 0.3698, 0.8911], ["O", 0.0778, 0.2115, 0.5618], ["Hf", 0.9752, 0.3946, 0.7928], ["Hf", 0.8571, 0.3343, 0.9195], ["Mg", 0.5107, 0.6711, 0.5291], ["O", 0.5019, 0.0688, 0.4979], ["O", 0.2802, 0.9587, 0.8458], ["O", 0.0557, 0.7189, 0.9595], ["O", 0.3472, 0.8003, 0.983], ["O", 0.8578, 0.3658, 0.9813], ["Hf", 0.1427, 0.5046, 0.6362], ["Hf", 0.4659, 0.3441, 0.7589], ["O", 0.288, 0.4248, 0.6648], ["O", 0.4179, 0.3374, 0.9812], ["O", 0.2895, 0.5636, 0.9527], ["O", 0.4101, 0.7174, 0.7097], ["O", 0.6724, 0.2146, 0.596], ["O", 0.3927, 0.7968, 0.8093], ["O", 0.7401, 0.1661, 0.8112], ["O", 0.0955, 0.4302, 0.7457], ["O", 0.2142, 0.6331, 0.6705], ["Mg", 0.0486, 0.7725, 0.9024], ["Mg", 0.3345, 0.0284, 0.6245], ["O", 0.2641, 0.1873, 0.8524], ["O", 0.3553, 0.5899, 0.5399], ["Hf", 0.0688, 0.0529, 0.539], ["O", 0.7904, 0.5279, 0.5672], ["O", 0.5879, 0.1828, 0.9746], ["O", 0.6208, 0.4188, 0.7514], ["O", 0.4722, 0.2115, 0.8884], ["Mg", 0.7876, 0.6943, 0.559], ["O", 0.8766, 0.4101, 0.4779], ["O", 0.1265, 0.1339, 0.6988], ["Mg", 0.6704, 0.7639, 0.7491], ["O", 0.4264, 0.2501, 0.5612], ["O", 0.0491, 0.088, 0.8755], ["Mg", 0.0911, 0.973, 0.8329], ["Hf", 0.4942, 0.1078, 0.7022], ["O", 0.3555, 0.9084, 0.474], ["Hf", 0.2532, 0.2502, 0.563], ["O", 0.439, 0.6529, 0.6264], ["Mg", 0.5071, 0.8178, 0.9182], ["O", 0.0641, 0.5246, 0.4966], ["Mg", 0.4236, 0.4307, 0.5514], ["O", 0.0339, 0.4908, 0.58], ["O", 0.4605, 0.4383, 0.8995], ["Hf", 0.7482, 0.2803, 0.7513], ["Mg", 0.3411, 0.5625, 0.897], ["O", 0.2109, 0.8522, 0.9157], ["O", 0.5811, 0.2079, 0.7465], ["O", 0.9895, 0.7114, 0.7377], ["O", 0.2213, 0.1572, 0.6226], ["Mg", 0.6091, 0.515, 0.9032], ["O", 0.0736, 0.9608, 0.6006], ["O", 0.104, 0.1146, 0.4786], ["O", 0.25, 0.0606, 0.5462], ["Hf", 0.389, 0.568, 0.6812], ["Mg", 0.7456, 0.111, 0.5579], ["O", 0.8753, 0.7519, 0.8979], ["O", 0.8532, 0.3399, 0.6115], ["O", 0.5842, 0.7404, 0.9628], ["O", 0.4984, 0.3203, 0.8181], ["Mg", 0.0264, 0.6925, 0.7981], ["O", 0.6524, 0.8095, 0.8803], ["O", 0.0166, 0.2633, 0.9425], ["O", 0.3684, 0.9896, 0.6837], ["O", 0.9322, 0.4675, 0.8894], ["Hf", 0.6015, 0.584, 0.6179], ["Mg", 0.1459, 0.7102, 0.7188], ["Hf", 0.1392, 0.2088, 0.9006], ["O", 0.4719, 0.0141, 0.5875], ["Mg", 0.0049, 0.3262, 0.5937], ["O", 0.8636, 0.6879, 0.8225], ["Mg", 0.6924, 0.4927, 0.7003], ["O", 0.6822, 0.3676, 0.9207], ["O", 0.6273, 0.7143, 0.5755], ["O", 0.2519, 0.1131, 0.9306], ["O", 0.4162, 0.1896, 0.6509], ["O", 0.7563, 0.5971, 0.6502], ["O", 0.3143, 0.5091, 0.8364], ["O", 0.3673, 0.2373, 0.723], ["O", 0.7016, 0.2352, 0.5161], ["Mg", 0.2199, 0.0013, 0.7138], ["Mg", 0.9856, 0.3844, 0.6977], ["Mg", 0.6892, 0.5432, 0.7876], ["O", 0.7044, 0.8756, 0.7935], ["Mg", 0.5298, 0.2375, 0.5112], ["O", 0.763, 0.8364, 0.7024], ["Mg", 0.0619, 0.1061, 0.6414], ["O", 0.432, 0.9632, 0.9243], ["Mg", 0.2048, 0.1727, 0.7927], ["Hf", 0.5302, 0.2978, 0.9358], ["O", 0.2854, 0.3287, 0.7923], ["Mg", 0.5773, 0.8762, 0.5842], ["Hf", 0.1772, 0.5585, 0.5416], ["O", 0.8925, 0.0636, 0.6493], ["Mg", 0.7425, 0.7578, 0.9412], ["O", 0.1638, 0.7227, 0.5143], ["Mg", 0.5458, 0.7157, 0.8398], ["Mg", 0.1078, 0.4998, 0.8768], ["O", 0.1802, 0.6484, 0.8872], ["O", 0.6751, 0.5712, 0.8529], ["O", 0.9225, 0.7912, 0.5707], ["O", 0.2869, 0.8584, 0.616], ["Mg", 0.5203, 0.1739, 0.6055], ["O", 0.0096, 0.9281, 0.4984], ["O", 0.3794, 0.4995, 0.7442], ["O", 0.7597, 0.6183, 0.7344], ["O", 0.2226, 0.6618, 0.7692], ["Hf", 0.1211, 0.809, 0.6291], ["Mg", 0.4079, 0.6728, 0.7671], ["O", 0.9052, 0.0572, 0.5586], ["Hf", 0.8299, 0.5986, 0.876], ["O", 0.0897, 0.3325, 0.6505], ["Mg", 0.3457, 0.8274, 0.6734], ["Hf", 0.4092, 0.959, 0.7922], ["O", 0.5459, 0.5082, 0.6723], ["O", 0.7466, 0.5837, 0.9346]]}, "definitions": "The barrier for holes is the channel's valence edge less the insulator's, and that for electrons is the insulator's conduction edge less the channel's. By our own rule, the glass's valence edge passes over one filled level for every 20 anions, which in oxides usually puts it 0.2 to 0.7 eV under the highest, and with nitrogen can put it further. Its conduction edge passes over up to as many empty levels that are spread over fewer than ten atoms.", "run_times": ["r²SCAN and HSE06 on the channel's crystal in our DFT code (8 atoms): 279 s on 16 vCPUs (AMD EPYC).", "melt, quench and vibrations of the glass with PET-MAD, 6 runs (113 atoms): 3,678 to 3,972 s each on 4 vCPUs (AMD EPYC).", "r²SCAN relaxation of the glass in our DFT code, 6 runs (113 atoms): 161 to 482 s each on 16 vCPUs (AMD EPYC, Intel Xeon).", "levels of the glass in our DFT code, once with HSE06 and twice with dielectric-dependent PBE0, 6 runs (113 atoms): 420 to 601 s each on 16 vCPUs (AMD EPYC).", "melt and quench of the insulator on the channel with PET-MAD, 10 runs (256 atoms): 572 to 1,459 s each on 16 vCPUs (AMD EPYC, Intel Xeon).", "r²SCAN relaxation of the stack in our DFT code, 10 runs (256 atoms): 349 to 1,620 s each on 16 vCPUs (AMD EPYC)."]}